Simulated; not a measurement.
{"material": "amorphous B₇₀Ca₃₀ oxide", "nominal_atomic_percent": {"B": 29.79, "Ca": 12.77, "O": 57.45}, "how_its_cells_were_made": "The learned potential PET-MAD-S 1.6 cooled 6 melts of about 101 atoms (starting temperature 2500 to 2900 K) at 69 to 80 K/ps, with its pressure corrected to DFT's, to 45% of their starting temperature, and then to 300 K in a few ps. VASP, in r²SCAN+rVV10 without spin, then relaxed each glass's atoms and volume at 0 K. Springs kept the hot anions from pairing. So fast a quench leaves more disorder than a real glass has, and the composition may really crystallise or unmix.", "caution": "Some of these results are doubtful; see the notes after them.", "cell": "Number 4 of 6. One cell's values scatter about the glass's.", "atoms_in_the_cell": {"B": 30, "Ca": 13, "O": 58}, "structure": {"method": "A learned potential's quench, last relaxed in r²SCAN+rVV10 by our DFT code.", "cubic_cell_side_angstrom": 10.523, "positions_angstrom": {"B": [[2.85, 3.5, 3.76], [6.63, 1.25, 6.5], [1.49, 0.24, 5.94], [9.25, 7.43, 9.12], [3.16, 5.58, 9.67], [2.64, 8.15, 7.33], [8.31, 5.11, 9.63], [3.32, 9.51, 0.94], [7.95, 8.6, 5.2], [3.88, 0.87, 8.5], [9.77, 9.89, 9.71], [6.74, 5.46, 1.12], [2.41, 5.74, 3.92], [4.67, 9.29, 7.46], [0.54, 6.8, 7.33], [8.6, 9.18, 7.59], [2.19, 3.51, 9.68], [0.62, 6.94, 2.96], [9.56, 2.01, 3.03], [8.21, 3.43, 4.75], [1.21, 1.61, 4.01], [5.97, 8.39, 1.48], [10.28, 3.7, 8.89], [4.29, 4.95, 5.2], [0.34, 6.11, 5.13], [8.53, 0.98, 0.95], [1.6, 10.27, 8.44], [4.5, 7.5, 10.29], [4.63, 0.73, 2.1], [8.45, 3.97, 7.35]], "Ca": [[8.73, 8.11, 1.74], [0.61, 4.64, 1.26], [6.35, 6.68, 7.43], [6.8, 10.45, 3.34], [6.51, 0.1, 9.62], [1.18, 1.01, 0.93], [9.46, 1.26, 6.61], [4.78, 3.23, 0.21], [3.45, 8.59, 3.81], [3.95, 1.28, 5.17], [7.42, 3.21, 1.88], [1.27, 7.93, 10.43], [6.34, 6.16, 3.79]], "O": [[1.09, 1.5, 5.39], [4.22, 6.46, 9.41], [8.0, 3.64, 6.13], [2.42, 4.54, 3.02], [7.56, 4.17, 3.88], [9.62, 4.33, 9.88], [3.75, 3.64, 4.81], [7.86, 4.85, 8.2], [3.73, 5.99, 4.46], [9.56, 8.52, 10.07], [1.46, 5.38, 4.97], [9.49, 0.11, 0.48], [2.0, 6.92, 3.19], [6.86, 9.4, 1.27], [3.3, 4.27, 9.18], [9.85, 3.09, 2.19], [5.32, 5.13, 5.98], [1.84, 7.12, 6.93], [5.37, 1.84, 1.96], [7.68, 1.65, 0.19], [8.29, 8.96, 3.95], [6.19, 1.11, 5.32], [2.34, 10.03, 5.24], [9.61, 3.29, 7.74], [8.45, 7.91, 7.99], [5.72, 8.94, 8.18], [0.66, 10.23, 9.54], [5.63, 4.86, 1.65], [1.08, 3.41, 8.88], [3.91, 8.29, 6.79], [4.25, 0.12, 7.31], [4.22, 0.03, 0.93], [2.56, 0.78, 8.84], [4.42, 0.14, 3.31], [2.24, 8.96, 8.35], [0.27, 1.14, 3.19], [8.5, 1.15, 2.37], [4.79, 1.57, 9.15], [0.1, 7.02, 8.58], [2.17, 9.55, 1.61], [5.37, 8.13, 2.66], [9.04, 2.33, 4.43], [10.26, 6.23, 6.37], [10.31, 6.77, 4.05], [3.53, 8.41, 0.1], [0.16, 6.98, 1.72], [8.58, 6.46, 9.85], [8.98, 10.2, 8.49], [2.27, 2.97, 0.38], [5.71, 7.59, 0.32], [7.51, 6.3, 1.84], [7.24, 4.7, 10.52], [7.22, 1.37, 7.59], [2.11, 5.86, 10.42], [8.44, 9.53, 6.27], [0.91, 0.07, 7.17], [2.37, 2.21, 3.52], [7.08, 7.62, 5.52]]}}, "density": {"method": "The volume that VASP's r²SCAN+rVV10 gave after the learned potential's quench.", "known_error": "It was 4% from the measured density (root mean square) in 45 oxide glasses and dense films.", "g_per_cm3": 2.53}, "thermal_conductivity": {"method": "Calculated by the harmonic theory of Allen and Feldman, in r²SCAN+rVV10 without spin, by our plane-wave PAW DFT code. That relaxed the cell's atoms again at its volume, to 0.003 eV/Å, and found its force constants by perturbation theory, at 500 eV and Γ. They were interpolated to 4×4×4 wavevectors, with the long-ranged forces of the Born charges. A mode's diffusivity sums its couplings to the others by the heat flux, and we gave that sum's delta function a Gaussian's standard deviation of 1.7 meV, which is four spacings of the lower half of the modes. The modes have Bose–Einstein statistics, and the structure is frozen at every temperature. Anharmonicity, the long free paths of sound waves, any electrons' heat and a film's interfaces are left out.", "known_error": "It usually reads low, and it failed its check on films. For about 55 bulk oxide glasses at room temperature, it gave a median 0.8 of the measured value, and 0.65 to 1.1 for eight in ten. About a quarter of those were measured as diffusivities, which we multiplied by our own heat capacities. For 19 oxide and nitride films the median was 0.8 too, but that range was 0.5 to 1.6, and it predicted the changes between one laboratory's films no better than assuming none. In–Zn and In–Ga–Zn oxides read 0.45 to 0.75, and no oxide of Hf or Zr could be checked. Other temperatures are nearly unchecked, and the cold values can be much lower still, as Si₃N₄'s was at 100 K.", "at_300_k_w_per_m_k": 0.69, "along_x_y_and_z_at_300_k_w_per_m_k": [0.621, 0.692, 0.757], "by_temperature_w_per_m_k": {"100 K": 0.406, "150 K": 0.523, "200 K": 0.597, "250 K": 0.65, "300 K": 0.69, "400 K": 0.75, "500 K": 0.792, "600 K": 0.822}}, "dielectric_response": {"method": "Perturbation theory in r²SCAN+rVV10 by our DFT code, on a shifted 2×2×2 mesh, with the ions' part from the harmonic modes at Γ. One soft mode can dominate that part in a cell.", "known_error": "These weren't themselves checked against measurements. In 356 oxide cells both constants were a median 2% above those of a method in VASP, whose static constant erred by about 25% against measured oxides. That one was 1.6 to 1.8 times too high for five of nine films with much La or Zr, and only 0.4 to 0.6 of the four highest measured constants, those of Nb₂O₅, SrTa₂O₆, LaLuO₃ and a bismuth borate.", "electronic_dielectric_constant": 2.6, "static_dielectric_constant": 8.05, "mean_born_charges_e": {"B": 2.16, "Ca": 2.39, "O": -1.65}}, "notes_on_the_results": {"caution": ["In this cell, as last relaxed in r²SCAN+rVV10 by our DFT code, boron has only two neighbours within 2 Å at 1 of 30 sites. The learned potential's fast quench often leaves such atoms, which a real glass needn't have. In r²SCAN+rVV10, cells with them typically have a harmonic mode at 1,800 to 2,100 cm⁻¹, which cells without them lack."]}, "run_times": ["r²SCAN+rVV10 relaxation, perturbation theory with a field and Allen–Feldman sums in our DFT code (101 atoms): 264 s on 16 vCPUs (AMD EPYC)."]}